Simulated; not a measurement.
{"formula": "RuTaO4", "space_group": "I4_1md", "property": "magnetic moments under pressure", "method": {"name": "r²SCAN, from cells of slightly less and more volume with the shape and atoms relaxed, at 0 K", "program": "dft", "known_error": "In our tests of r²SCAN on three strongly magnetic metals, the net moment's fall with pressure was within 12% of the measured one in two of them, but three times too small in YFe₂, and in 29 crystals whose d ln m/d ln V was 1 or more, another meta-GGA found no magnetic order in half, and typically differed by a factor of two in the rest."}, "notes": ["The values leave out spin–orbit coupling.", "The remaining notes are on the crystal's structure and ground state.", "Without a U, r²SCAN can turn an insulating oxide or halide with moments into a metal.", "The magnetic orders were compared without spin–orbit coupling, which is strong on Ru, and can change which is lowest.", "r²SCAN can give a metal moments that are too large, or that the real one lacks, and can choose the wrong order."], "caution": "The crystal's structure or ground state is in some doubt; see the notes after the results.", "structure": {"cell": {"a": 6.762, "c": 5.887}, "sites": [["Ru", "4a", 0, 0, 0], ["Ta", "4a", 0, 0, 0.4779], ["O", "8b", 0, 0.2011, 0.7364], ["O", "8b", 0, 0.2097, 0.2547]], "relaxed_in": "r²SCAN", "starting_structure": "a calculated one from the Alexandria database"}, "values": {"log_moment_slope_with_log_volume": 0.11, "hydrostatic_bulk_modulus_GPa": 253}, "ground_state": {"method": "r²SCAN", "program": "dft", "energy_above_hull_meV_per_atom": 33, "magnetic_order": "ferromagnetic", "kind_of_order_is_decided_in_this_method": false}, "notes_on_the_results": {"notes": ["With 2% less and more volume (steps of 0.02 in ln V), and the shape and atoms relaxed, in the same magnetic order, the pressure changes by +5.32 and −4.81 GPa, which is a bulk modulus of 253 GPa. Each 1% of volume changes a by 0.26% and c by 0.47%.", "The integral of the spin density's size, which is 0.18 μB per atom, changes by −0.21% when squeezed and by +0.24% when stretched, so d ln m/d ln V is 0.11. The net moment doesn't change.", "The remaining notes are on the crystal's structure and ground state.", "The magnetic order is undecided, since the lowest states are too close to rank with confidence.", "The gap depends on the order: in r²SCAN and on the same k-points, another state, with opposed spins and no net moment, has a gap of 0.33 eV."]}, "run_times": {"this_property": ["r²SCAN relaxation in a fixed cell, 5 runs (12 atoms, 9×9×9 k-mesh, spin-polarised): from 15 s (1 step) to 53 s (5 steps) on 16 vCPUs (AMD EPYC), summing to 2.4 min."]}}